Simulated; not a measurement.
{"formula": "MgV4Se8", "space_group": "C2/m", "property": "magnetic moments under pressure", "method": {"name": "r²SCAN, from cells of slightly less and more volume with the shape and atoms relaxed, at 0 K", "program": "dft", "known_error": "In our tests of r²SCAN on three strongly magnetic metals, the net moment's fall with pressure was within 12% of the measured one in two of them, but three times too small in YFe₂, and in 29 crystals whose d ln m/d ln V was 1 or more, another meta-GGA found no magnetic order in half, and typically differed by a factor of two in the rest."}, "notes": ["The remaining notes are on the crystal's structure and ground state.", "Without a U, r²SCAN can turn an insulating sulfide or selenide with moments into a metal, as r²SCAN did GaV₄S₈ in our tests, though most such metals had no gap in HSE06 either.", "r²SCAN can give a metal moments that are too large, or that the real one lacks, and can choose the wrong order."], "caution": "Some of these results are doubtful; see the notes after them.", "values": {"log_moment_slope_with_log_volume": 0.23, "hydrostatic_bulk_modulus_GPa": 45.5}, "structure": {"cell": {"a": 12.196, "b": 7.196, "c": 8.63, "beta": 133.32}, "sites": [["Mg", "2a", 0, 0, 0], ["V", "4h", 0, 0.2806, 0.5], ["V", "4i", 0.2759, 0, 0.5104], ["Se", "4i", 0.011, 0, 0.7005], ["Se", "4i", 0.4489, 0, 0.2361], ["Se", "8j", 0.2191, 0.2527, 0.266]], "relaxed_in": "r²SCAN", "starting_structure": "a calculated one from the Alexandria database"}, "ground_state": {"method": "r²SCAN", "program": "dft", "energy_above_hull_meV_per_atom": 18, "magnetic_order": "ferromagnetic"}, "notes_on_the_results": {"notes": ["With 2% less and more volume (steps of 0.02 in ln V), and the shape and atoms relaxed, in the same magnetic order, the pressure changes by +0.96 and −0.86 GPa, which is a bulk modulus of 45.5 GPa. Each 1% of volume changes a by 0.19%, b by 0.18% and c by 0.39%, and the angles too.", "The integral of the spin density's size, which is 0.69 μB per atom, changes by −0.47% when squeezed and by +0.47% when stretched, so d ln m/d ln V is 0.23. The net moment changes by −0.001 and 0.000 μB per formula unit.", "A small strain leads to a lower energy, so the structure may be unstable, and these results are for it with its symmetry kept."]}, "run_times": {"this_property": ["r²SCAN relaxation in a fixed cell, 7 runs (13 atoms, 7×7×7 k-mesh, spin-polarised): from 38 s (1 step) to 2.7 min (4 steps) on 16 vCPUs, summing to 8.4 min."]}}